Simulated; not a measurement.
{"formula": "Mg4RuPtSi2", "space_group": "P-6m2", "property": "Mössbauer parameters", "of": {"nucleus": "99Ru"}, "method": {"name": "r²SCAN", "program": "dft", "known_error": "In our tests its isomer shifts missed 11 measured ones by 0.06 mm/s on average, of a range of 1.9."}, "notes": ["The parameters are for atoms at rest. Velocities are for the γ ray of 89.4 keV. The coupling is eQVzz, for the excited level's tabulated quadrupole moment Q of +231 mb (Stone, IAEA, INDC(NDS)-0833, 2021).", "The isomer shift is against Ru metal, from the density at the nucleus by a straight line that is fitted to the measured shifts of 11 sites. Four of those are complex ions, which we calculated in salts of our own choice. We haven't compared this nucleus's calculated couplings with measured ones.", "Spin–orbit coupling is left out, which can move the gradients at and beside Pt. In our tests it moved some heavy elements' by next to nothing, and Bi's in Bi₂Se₃ by over half."], "values": {"sites": {"Ru": {"isomer_shift_mm_per_s": -0.22, "quadrupole_coupling_mm_per_s": -0.52, "Vzz_1e21_V_per_m2": -6.7, "asymmetry": 0, "Vzz_axis": "along c"}}}, "structure": {"cell": {"a": 4.189, "c": 8.893}, "sites": [["Mg", "2g", 0, 0, 0.3319], ["Mg", "2h", "1/3", "2/3", 0.1623], ["Ru", "1a", 0, 0, 0], ["Pt", "1d", "1/3", "2/3", 0.5], ["Si", "1e", "2/3", "1/3", 0], ["Si", "1f", "2/3", "1/3", 0.5]], "relaxed_in": "r²SCAN", "starting_structure": "a calculated one from the Open Quantum Materials Database"}, "ground_state": {"method": "r²SCAN", "program": "dft", "energy_above_hull_meV_per_atom": 8, "magnetic_order": "none"}, "notes_on_the_results": {"notes": ["By Löwdin's projections, Ru's d orbitals hold 7.96 electrons, and dxy + dx²−y² − (dxz + dyz)/2 − dz² is −0.21, with z along the axis of Vzz. These counts move charge from anions to cations, so they compare only between sites with like neighbours, and to about 0.03 electron. A positive imbalance makes Vzz more positive, but uneven p orbitals, which aren't counted, often outweigh it."]}, "run_times": {"this_property": ["r²SCAN single point with electric field gradients (8 atoms, 3,600 k-points): 12 s on 16 vCPUs (AMD EPYC).", "r²SCAN single point with electric field gradients (8 atoms, 1,575 k-points): 22 s on 4 vCPUs (AMD EPYC).", "r²SCAN single point (8 atoms, 864 k-points): 22 s on 4 vCPUs (AMD EPYC).", "Together these used 6.1 vCPU-minutes."]}}